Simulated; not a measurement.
{"step": "CH3NCH2CH(CH3)O* → CH3CHCH2NCH3* + O*", "face": "θ-CuAl₂(101)", "about": "Part of a network of reactions for the thermal atomic layer deposition of CuAl2 on itself. The slab was cut from the crystal at rev-vdW-DF2's lattice (a = 6.044, c = 4.870 Å), and is 6.3 Å thick, with its lowest 42% of atoms held and Al and Cu outermost. In rev-vdW-DF2 its surface energy is 20% above that of the lowest face that was tried, (001), at chemical potentials midway between those of the film's equilibria with its two neighbouring solids. In rev-vdW-DF2's tests of this slab with Cl, CO and an adatom, a finer k-mesh than the energies' moved an energy of adsorption by up to 0.03 eV (2.5%), a wider cell (where the site was the same) by 0.01 eV (1.1%), and more held layers by 0.11 eV (10.4%), where the percentages are of those energies' mean size. By rev-vdW-DF2's static energies this ending would take up more Al even at the film's Al-poor limit, so a lone fragment here binds to a face that would probably be partly covered. The film is taken to be this form of the crystal, though it may grow in another, or be amorphous.", "method": "Plane-wave PAW DFT in our DFT code. rev-vdW-DF2 made the structures and vibrations, from starts that learned potentials proposed, and r²SCAN+rVV10, optB88-vdW and RPBE are single points on those structures. optB88-vdW is close kin to rev-vdW-DF2, so their agreement shows little, and RPBE has no dispersion, so it binds large fragments too weakly. A star marks what is adsorbed. Each fragment is alone in its cell on a clean face, where a film that grows is crowded and rough. Energies are electronic, with no zero-point energy unless they say so. The slab is Al48Cu24, with its lowest 30 atoms held, in a cell of 1.41 nm² by 25 Å, with a dipole correction. Its k-mesh is 2×2 shifted for structures and 3×3 shifted for energies, which are extrapolated from a Gaussian smearing of 0.2 eV. Each energy had a search for lower electronic states. rev-vdW-DF2's also tested for a magnet, and the other methods have spin only where it found one. Wavenumbers are with the slab held still, so by the reduced mass the stretch of a bond to one of its atoms is too low, by up to about half where that atom is much the lighter. Reactants and products are each at their lowest found, and apart, from runs that aren't among those timed here. Atoms count as bonded within 1.22 times the sum of their covalent radii plus 0.1 Å, and hollows of different stacking aren't told apart.", "search": "The learned potential PET-MAD began 18 scans and 40 guesses with the bonds half made, and refined the lowest, which it also tried at 24 other places. Another learned potential climbed from 32 copies of the lowest tops. DFT tried 3 of the lowest paths, and a lower one may exist. Moves between sites and conformers are taken to be faster than the step. One calculator jumped between all these structures, which is the likely cause of any warning on its trajectory's energy.", "known_errors": ["Against 15 barriers of small molecules on Ru, Rh, Ir and NiAl, derived from measurements (three are those of functionals that match molecular beams, one of them RPBE), the mean absolute error was 0.41 eV (46% of the mean size) in rev-vdW-DF2, 0.50 (55%) in r²SCAN+rVV10, 0.35 (39%) in optB88-vdW and 0.16 (18%) in RPBE. On average rev-vdW-DF2 put the 7 from the gas 0.56 eV (77%) too low, the 5 splittings on the surface 0.29 eV (31%) too low and the 3 recombinations 0.28 eV (22%) too high. In rev-vdW-DF2, 29 differences between them of over 0.2 eV (0.87 on average) were 58% off, and 86% had the right sign. So rev-vdW-DF2 missed our pass mark (0.2 eV and 25%, with differences under 50% off and 85% right in sign). RPBE met it. Trends between faces are barely tested. No measured case had a halogen, a precursor or a large ligand, or was on Mo or a silicide.", "A random 162 steps were searched again on PET-MAD alone, about three times as hard and from another seed. In rev-vdW-DF2 its top was over 0.1 eV lower (about 14% of a typical barrier) in 24, and that much higher in 11. Only 10 of the lower ones were converged saddles that lead to the products, and those were at most 0.5 eV lower.", "As a test of the program alone, VASP made r²SCAN+rVV10 single points on the same structures for 1099 steps of smaller fragments without spin. Its barriers differed from our DFT code's by a mean 0.004 eV (0.6% of their mean size), and by at most 0.03."], "outcome": "The top is a saddle that was converged on DFT's forces, with a negative curvature along its mode. DFT relaxations from its two sides gave the structures before and after it. Those could stop at 0.05 eV/Å, so either may be a shelf and no true minimum.", "top_above_the_reactants_eV": {"rev-vdW-DF2": 0.9, "r²SCAN+rVV10": 0.9, "optB88-vdW": 0.84, "RPBE": 1.14, "range": "0.30 eV, 32% of their mean size (0.06 eV without RPBE)"}, "reaction_energy_eV": {"rev-vdW-DF2": -0.72, "r²SCAN+rVV10": -0.78, "optB88-vdW": -0.81, "RPBE": -0.48, "range": "0.33 eV, 47% of their mean size (0.09 eV without RPBE)", "signs": "agree"}, "rates": {"about": "By transition-state theory, at kT/h over the highest in free energy of the top and the two sides, with no tunnelling, diffusion or count of equivalent paths. Where two fragments meet, a constant is per site, and is to be multiplied by both coverages. The adsorbate's atoms vibrate harmonically on a rigid slab, with imaginary modes and those under 50 cm⁻¹ raised to that, which understates the entropy of what is loosely bound.", "°C": [200, 300, 400], "forward": {"rev-vdW-DF2_zero_point_change_to_the_top_eV": -0.11, "rev-vdW-DF2_prefactor_over_the_top_at_300_°C_per_s": "1.4e+13", "log10_rate_constant_per_s": {"rev-vdW-DF2": [4.6, 6.2, 7.3], "r²SCAN+rVV10": [4.6, 6.1, 7.3], "optB88-vdW": [5.2, 6.7, 7.7], "RPBE": [2.1, 4.1, 5.5], "range": [3.1, 2.6, 2.2], "range_without_RPBE": [0.6, 0.6, 0.4]}}, "backward": {"rev-vdW-DF2_zero_point_change_to_the_top_eV": -0.05, "rev-vdW-DF2_prefactor_over_the_top_at_300_°C_per_s": "2.2e+13", "log10_rate_constant_per_s": {"rev-vdW-DF2": [-3.4, -0.4, 1.7], "r²SCAN+rVV10": [-4.1, -1.0, 1.2], "optB88-vdW": [-3.8, -0.8, 1.4], "RPBE": [-3.4, -0.4, 1.7], "range": [0.7, 0.6, 0.5], "range_without_RPBE": [0.7, 0.6, 0.5]}}}, "in_rev-vdW-DF2": {"apart": {"CH3NCH2CH(CH3)O*": "N to 1 Al and 1 Cu; O to 2 Al", "CH3CHCH2NCH3*": "C to 1 Al; N to 1 Al and 1 Cu", "O*": "O to 3 Al"}, "along_the_path": {"before": {"eV_against_the_top_on_the_structures_mesh": -0.71, "parting_C9–O15_Å": 1.46, "bonded": "N to 1 Al and 1 Cu; O to 2 Al"}, "top": {"eV_against_the_top_on_the_structures_mesh": 0.0, "parting_C9–O15_Å": 2.06, "bonded": "N to 1 Al and 1 Cu; O to 3 Al"}, "after": {"eV_against_the_top_on_the_structures_mesh": -0.39, "parting_C9–O15_Å": 3.02, "bonded": "N to 1 Al and 1 Cu; O to 3 Al"}}, "at_the_top": {"bonds_to_the_slab_Å": {"N5–Al(s)": [1.91], "N5–Cu(s)": [2.15], "O15–Al(s)": [1.87, 1.94, 1.94]}, "own_bonds_Å": {"C1–N5": 1.47, "N5–C6": 1.47, "C6–C9": 1.49, "C9–C11": 1.48}, "bader_charge_e": -2.07, "bader_charges_e": {"C1": 0.3, "N5": -1.28, "C6": 0.32, "C9": 0.06, "C11": -0.01, "O15": -1.62}, "work_function_eV": {"clean": 4.6, "with_it": 3.86}, "d_band_centre_of_the_bonded_atoms_when_clean_eV": -3.3, "moment_of_the_cell_μB": 0.31, "largest_move_of_a_slab_atom_Å": 0.41, "wavenumbers_cm-1": "348i 67 105 116 140 146 190 231 250 288 347 387 427 460 471 511 838 859 904 942 996 1055 1100 1118 1124 1133 1219 1285 1326 1360 1398 1403 1417 1421 1425 1444 2811 2871 2873 2879 2912 2937 2967 2987 3017", "structure_Å": "C1 0.00 0.00 2.06; H2 -0.40 0.71 2.80; H3 0.63 0.58 1.36; H4 0.65 -0.73 2.58; N5 -1.09 -0.68 1.34; C6 -1.99 -1.25 2.35; H7 -2.31 -0.45 3.05; H8 -1.42 -2.00 2.95; C9 -3.19 -1.97 1.84; H10 -3.03 -2.96 1.40; C11 -4.46 -1.73 2.56; H12 -4.41 -2.28 3.53; H13 -4.62 -0.67 2.79; H14 -5.34 -2.14 2.03; O15 -3.37 -1.21 -0.08; Cu(s) -0.41 -2.04 -0.18; Al(s) -2.06 0.22 -0.03; Al(s) -2.64 -2.05 -1.67; Al(s) -4.92 -0.24 -0.45"}}, "doubts": ["Some of these results are doubtful; see the notes after them."], "notes_on_the_results": {"doubts": ["CH3CHCH2NCH3* moves an atom of the slab by 1.09 Å, so it doesn't simply lie on the face as that was cut."]}, "run_times": ["a search for a fragment's poses with the learned potential PET-MAD (87 atoms): 724 s on 16 vCPUs (AMD EPYC).", "a search for a step's saddles with the learned potential PET-MAD (87 atoms): 1,104 s on 16 vCPUs (AMD EPYC).", "rev-vdW-DF2 search for a saddle and its ends in our DFT code, with the learned potential PET-MAD choosing the steps, 2 runs (87 atoms): 582 to 1,103 s each on 16 vCPUs (AMD EPYC, Intel Xeon).", "rev-vdW-DF2 relaxation of a slab in our DFT code (72 atoms): 53 s on 16 vCPUs (Intel Xeon).", "rev-vdW-DF2 single point on a slab in our DFT code, with a search for lower electronic states, 3 runs (72 to 87 atoms): 18 to 381 s each on 16 vCPUs (AMD EPYC, Intel Xeon).", "r²SCAN+rVV10 single point on a slab in our DFT code, with a search for lower electronic states, 2 runs (72 to 87 atoms): 322 to 815 s each on 16 vCPUs (Intel Xeon).", "optB88-vdW single point on a slab in our DFT code, with a search for lower electronic states, 2 runs (72 to 87 atoms): 32 to 315 s each on 16 vCPUs (Intel Xeon).", "RPBE single point on a slab in our DFT code, with a search for lower electronic states, 2 runs (72 to 87 atoms): 27 to 224 s each on 16 vCPUs (AMD EPYC).", "searches for saddles and their ends with a learned potential, and not DFT (87 atoms): 31 s on one shared H100.", "rev-vdW-DF2 force constants of an adsorbate by finite differences in our DFT code, 3 runs (87 atoms): 718 to 1,393 s each on 16 vCPUs (Intel Xeon)."]}